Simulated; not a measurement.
{"material": "amorphous Ba₀.₈Ta₀.₂O₁.₃ on GaN", "family": "amorphous insulators on GaN and silicon carbide", "design": {"channel": "GaN", "host": "Ba", "guest": "Ta", "share": 0.2, "nitrogen": 0}, "what": "one cell of amorphous Ba₀.₈Ta₀.₂O₁.₃", "formula": "Ba32Ta8O52", "method": "Quenched from the melt with the learned potential PET-MAD, which also gave the vibrations, and relaxed with its cell in r²SCAN (our DFT code). The gap with vibrations is from one snapshot, so its difference from the gap at rest is noisy. A gap is at Γ. It passes over one filled level for every 20 anions, and up to as many empty ones that are spread over fewer than ten atoms. Our DFT code is version 0.2.0, and VASP is version 6.6.1, in our patched build r10. PET-MAD gives forces in two ways, as the gradient of its energy and by a quicker direct prediction, which needn't agree with it. This cell was quenched with the gradient, and the glasses in the method's own check against measurements with the direct forces. The optical permittivity is from r²SCAN in VASP.", "check_against_measurements": {"summary": "Barriers for holes were compared with 18 photoemission values from three groups, mostly of simple oxides on GaN. A change of insulator within one group's values was 0.63 eV off, against 1.03 eV for predicting no change, but among the metal oxides alone it was hardly better than predicting no change. Barriers for electrons failed the same check (1.6 eV off, no better than no change), and oxynitrides, the interface's own dipole and the other properties are unchecked.", "properties": {"barrier for holes": {"bar": "missed, with an error in a change of 0.63 eV, where 0.5 was allowed and predicting no change gives 1.03", "least_change_taken_as_resolved": "0.65 eV"}}, "failed": {"barrier for electrons": "an error in a change of 1.63 eV, against a bar of 0.50 and 1.60 for predicting no change"}}, "known_limit": "Against 12 measured cases on GaN and SiC, ten of this method's conduction edges were within about 0.8 eV, as often high as low. MgO's was about 3 eV too low, and that of an oxide of Al and Ti 1.5 eV too high. So a change in the barrier for electrons between insulators was no better than predicting none.", "caveats": ["By our own rule, a cell is partly crystallised if its cations' strongest Bragg peak is over half a perfect crystal's. Glassy ones have 0.15 to 0.4 of it, and some lie between.", "The hybrid's gaps of these glasses can miss those of real films by about 2 eV either way. Silica's is 9.9 eV against a measured 8.9 (Afanas'ev and Stesmans, 2000), and MgO's barriers on GaN are 2.3 eV for holes and 0.1 for electrons, against a measured 1.2 and 2.8 (Supardan and colleagues, 2019)."], "quench_ps": 13.8, "partly_crystallised": false, "density_g_cm3": 5.368, "optical_permittivity_zz": 3.26, "gap_ev": {"r2scan": 2.82, "hse06": 3.711, "dielectric_dependent_pbe0": 4.892, "dielectric_dependent_pbe0_with_vibrations": 4.509}, "cations": {"Ba": {"anions_around": 5.469, "median_bond_angstrom": 2.676}, "Ta": {"anions_around": 4.625, "median_bond_angstrom": 1.904}}, "largest_force_left_ev_angstrom": 0.173, "structure_from_learned_potential": {"lattice_angstrom": [[12.983, 0.0, 0.0], [0.0, 12.983, 0.0], [0.0, 0.0, 12.983]], "sites_fractional": [["Ta", 0.4303, 0.1289, 0.141], ["Ba", 0.2464, 0.0078, 0.8238], ["Ta", 0.196, 0.7302, 0.5894], ["O", 0.6949, 0.6792, 0.9744], ["Ba", 0.6139, 0.3268, 0.0613], ["Ta", 0.9803, 0.0963, 0.5085], ["O", 0.8101, 0.5085, 0.463], ["O", 0.5475, 0.3854, 0.8894], ["Ba", 0.198, 0.2334, 0.0454], ["Ta", 0.496, 0.0766, 0.6207], ["Ba", 0.9602, 0.8433, 0.682], ["Ba", 0.0246, 0.2141, 0.8103], ["O", 0.1673, 0.529, 0.9356], ["O", 0.0262, 0.3673, 0.0074], ["Ba", 0.1854, 0.4657, 0.3612], ["Ba", 0.9744, 0.9568, 0.9713], ["O", 0.9822, 0.7433, 0.2795], ["Ba", 0.3409, 0.7253, 0.3543], ["O", 0.6831, 0.8829, 0.324], ["O", 0.9674, 0.3915, 0.7538], ["O", 0.5432, 0.1822, 0.7074], ["O", 0.5826, 0.5017, 0.4782], ["Ba", 0.2551, 0.9819, 0.4978], ["Ta", 0.1017, 0.4787, 0.0498], ["O", 0.5813, 0.0559, 0.4964], ["Ba", 0.4001, 0.5366, 0.5848], ["Ba", 0.397, 0.2821, 0.823], ["O", 0.4661, 0.9952, 0.1053], ["O", 0.0613, 0.1429, 0.6166], ["Ta", 0.7748, 0.7726, 0.9], ["O", 0.3965, 0.1501, 0.5266], ["Ba", 0.4973, 0.9509, 0.3307], ["Ba", 0.8788, 0.5019, 0.8936], ["O", 0.2976, 0.9052, 0.3133], ["Ba", 0.8719, 0.2043, 0.0535], ["O", 0.0684, 0.0968, 0.0686], ["O", 0.7663, 0.8989, 0.969], ["Ba", 0.8731, 0.8986, 0.3457], ["O", 0.314, 0.404, 0.6933], ["O", 0.1991, 0.6363, 0.4783], ["O", 0.2636, 0.6796, 0.7088], ["O", 0.6714, 0.1464, 0.015], ["Ba", 0.6804, 0.995, 0.125], ["Ba", 0.4809, 0.2803, 0.4114], ["O", 0.8242, 0.0647, 0.2268], ["O", 0.1908, 0.658, 0.2348], ["O", 0.0851, 0.9066, 0.8263], ["O", 0.5742, 0.9651, 0.6856], ["O", 0.4211, 0.2235, 0.0359], ["Ba", 0.9691, 0.6401, 0.465], ["O", 0.6758, 0.5431, 0.2685], ["Ba", 0.14, 0.0076, 0.2256], ["Ba", 0.6983, 0.8969, 0.5545], ["O", 0.2163, 0.1972, 0.8581], ["O", 0.4823, 0.7704, 0.2202], ["O", 0.0917, 0.4147, 0.5245], ["O", 0.7784, 0.358, 0.9688], ["O", 0.3264, 0.7961, 0.5419], ["O", 0.7268, 0.5107, 0.7702], ["Ba", 0.5609, 0.5717, 0.8642], ["Ba", 0.9198, 0.3701, 0.5687], ["O", 0.8769, 0.0006, 0.539], ["O", 0.0629, 0.6728, 0.6453], ["Ba", 0.4309, 0.8131, 0.7276], ["Ba", 0.3487, 0.8369, 0.0967], ["Ba", 0.1374, 0.4938, 0.7219], ["Ba", 0.238, 0.2773, 0.5738], ["O", 0.3252, 0.835, 0.9047], ["Ba", 0.1625, 0.7363, 0.879], ["O", 0.74, 0.7955, 0.7626], ["O", 0.0633, 0.0392, 0.4072], ["O", 0.5269, 0.16, 0.2441], ["Ba", 0.7056, 0.626, 0.6244], ["O", 0.1879, 0.4258, 0.1464], ["O", 0.3727, 0.008, 0.6694], ["Ba", 0.6942, 0.0519, 0.8462], ["O", 0.3338, 0.3914, 0.4383], ["O", 0.9061, 0.2056, 0.458], ["O", 0.9111, 0.7337, 0.8978], ["Ta", 0.0737, 0.7077, 0.1775], ["O", 0.2987, 0.1264, 0.1944], ["Ba", 0.6553, 0.7188, 0.1976], ["O", 0.1257, 0.8574, 0.5724], ["O", 0.0194, 0.595, 0.0979], ["Ba", 0.6992, 0.3249, 0.794], ["O", 0.8462, 0.7661, 0.5188], ["O", 0.6803, 0.3326, 0.3621], ["Ta", 0.6902, 0.4724, 0.3901], ["O", 0.8744, 0.1076, 0.8772], ["O", 0.1106, 0.8217, 0.101], ["Ba", 0.7345, 0.1446, 0.3715], ["O", 0.5265, 0.6457, 0.69]]}, "structure_after_r2scan": {"lattice_angstrom": [[12.268, -0.029, -0.16], [-0.029, 13.621, -0.281], [-0.16, -0.281, 12.362]], "sites_fractional": [["Ta", 0.5096, 0.1155, 0.0975], ["Ba", 0.2804, 0.0187, 0.8461], ["Ta", 0.188, 0.7053, 0.5664], ["O", 0.6388, 0.7616, 0.0008], ["Ba", 0.62, 0.3645, 0.099], ["Ta", 0.9644, 0.1112, 0.5179], ["O", 0.7976, 0.4972, 0.4594], ["O", 0.5739, 0.4071, 0.8996], ["Ba", 0.2516, 0.2359, 0.0524], ["Ta", 0.5027, 0.0827, 0.6362], ["Ba", 0.9504, 0.83, 0.6741], ["Ba", 0.0261, 0.2407, 0.8493], ["O", 0.2838, 0.5769, 0.9646], ["O", 0.106, 0.426, 0.9325], ["Ba", 0.1649, 0.4331, 0.3572], ["Ba", 0.9968, 0.9848, 0.9512], ["O", 0.8475, 0.7717, 0.1739], ["Ba", 0.2495, 0.7518, 0.2986], ["O", 0.6714, 0.9003, 0.3244], ["O", 0.8977, 0.3852, 0.77], ["O", 0.5727, 0.1472, 0.7598], ["O", 0.5616, 0.448, 0.4734], ["Ba", 0.2048, 0.9587, 0.5279], ["Ta", 0.1761, 0.5107, 0.0324], ["O", 0.5674, 0.076, 0.4965], ["Ba", 0.394, 0.5196, 0.5741], ["Ba", 0.4199, 0.2942, 0.8121], ["O", 0.5743, 0.0042, 0.0187], ["O", 0.009, 0.1805, 0.6424], ["Ta", 0.765, 0.7495, 0.9148], ["O", 0.4267, 0.2043, 0.6032], ["Ba", 0.454, 0.9487, 0.3439], ["Ba", 0.8859, 0.4983, 0.9383], ["O", 0.2441, 0.931, 0.333], ["Ba", 0.8755, 0.1975, 0.1003], ["O", 0.0764, 0.1418, 0.0622], ["O", 0.8224, 0.8824, 0.9531], ["Ba", 0.9197, 0.8633, 0.3579], ["O", 0.305, 0.4109, 0.6979], ["O", 0.2012, 0.6063, 0.459], ["O", 0.269, 0.6646, 0.6903], ["O", 0.6652, 0.1591, 0.1274], ["Ba", 0.7456, 0.9422, 0.1321], ["Ba", 0.4775, 0.2579, 0.4176], ["O", 0.8979, 0.0268, 0.2462], ["O", 0.0311, 0.7008, 0.2622], ["O", 0.1057, 0.9083, 0.7985], ["O", 0.5779, 0.9575, 0.673], ["O", 0.4678, 0.2364, 0.041], ["Ba", 0.9566, 0.623, 0.4453], ["O", 0.6419, 0.5267, 0.2599], ["Ba", 0.1102, 0.0374, 0.2294], ["Ba", 0.7035, 0.9041, 0.5269], ["O", 0.2339, 0.2041, 0.8525], ["O", 0.4448, 0.7833, 0.2328], ["O", 0.0746, 0.4083, 0.5388], ["O", 0.8066, 0.351, 0.0208], ["O", 0.306, 0.7908, 0.5273], ["O", 0.7341, 0.6141, 0.8634], ["Ba", 0.5189, 0.5795, 0.8838], ["Ba", 0.8914, 0.3556, 0.5712], ["O", 0.9067, 0.986, 0.5428], ["O", 0.0551, 0.6651, 0.6465], ["Ba", 0.4431, 0.8013, 0.695], ["Ba", 0.4469, 0.8606, 0.0422], ["Ba", 0.1302, 0.4942, 0.7231], ["Ba", 0.2212, 0.2617, 0.5883], ["O", 0.3483, 0.8335, 0.8701], ["Ba", 0.1802, 0.7432, 0.8692], ["O", 0.7507, 0.7898, 0.7696], ["O", 0.0896, 0.1032, 0.4373], ["O", 0.4937, 0.1101, 0.2497], ["Ba", 0.722, 0.6212, 0.6528], ["O", 0.2242, 0.4356, 0.1445], ["O", 0.368, 0.0153, 0.6521], ["Ba", 0.6919, 0.0055, 0.8464], ["O", 0.3047, 0.3393, 0.4262], ["O", 0.861, 0.1908, 0.4584], ["O", 0.9061, 0.6983, 0.9732], ["Ta", 0.982, 0.7291, 0.1194], ["O", 0.3661, 0.0537, 0.061], ["Ba", 0.6357, 0.7193, 0.2352], ["O", 0.0857, 0.8013, 0.5049], ["O", 0.0674, 0.6039, 0.0701], ["Ba", 0.7275, 0.2867, 0.8373], ["O", 0.8219, 0.748, 0.5067], ["O", 0.683, 0.3238, 0.3268], ["Ta", 0.674, 0.4524, 0.3787], ["O", 0.8558, 0.1269, 0.903], ["O", 0.0677, 0.8362, 0.0931], ["Ba", 0.7095, 0.1209, 0.3308], ["O", 0.531, 0.6273, 0.6883]]}, "run_times": ["r²SCAN and HSE06 on the channel's crystal in our DFT code (4 atoms): 11 s on 16 vCPUs (Intel Xeon).", "melt and quench of the insulator on the channel with PET-MAD, 10 runs (269 atoms): 877 to 1,383 s each on 16 vCPUs (AMD EPYC, Intel Xeon).", "r²SCAN relaxation of the stack in our DFT code, 10 runs (359 atoms): 505 to 1,134 s each on 16 vCPUs (Intel Xeon).", "melt, quench and vibrations of the glass with PET-MAD, on its energy's gradient, 6 runs (92 atoms): 3,122 to 3,246 s each on 4 vCPUs (AMD EPYC).", "r²SCAN relaxation of the glass in our DFT code, 6 runs (92 atoms): 206 to 1,725 s each on 16 vCPUs (AMD EPYC, Intel Xeon).", "levels of the glass in our DFT code, once with HSE06 and twice with dielectric-dependent PBE0, 6 runs (92 atoms): 307 to 773 s each on 16 vCPUs (AMD EPYC, Intel Xeon)."]}